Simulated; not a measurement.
{"formula": "YPt2GaAl", "space_group": "I-4m2", "property": "orbital make-up of the electronic states", "method": {"name": "r²SCAN, with Löwdin's projections of the states", "program": "our DFT code", "known_error": "In our tests on 61 crystals, our DFT code and VASP agreed within 0.05 eV on a centre and 1 point on a share nine times in ten, but another choice of orbitals often changes a share by 10 to 60% of itself, and typically moves a centre by 0.1 eV, or by 0.3 for an early metal's d and 0.7 for a metal's p."}, "notes": ["Our DFT code projects the states on free atoms' orbitals, made orthogonal by Löwdin's method, and our own script averages over energy, so counts and shares are approximate.", "A shell's centre is the mean energy of the middle 80% of its filled states, over all its element's atoms, and its marks are the means around their 10% and 90% points. Its count includes its share of the bonds, so a formally empty shell has one too.", "Energies are from the Fermi level, and states are counted down to −12 eV, or −17 for Y 4d, Ga 4s, Ga 4p and Al 3p. A shell may have gaps between its marks, so its centre is a mean and needn't be a level. Weight in a distant band can pull a mark far out, and the centre too.", "Densities of states are of both spins, and are converged to about 5%, except beside narrow peaks and in dips. Those at the Fermi level are averaged over about 0.1 eV, so beside a steep edge they take in its tail.", "The rest of the states lies in shells that aren't named, such as most elements' outer s, or in no orbital, as between the atoms. Most metals' empty p shells aren't projected on, so their neighbours' counts and shares take in part of that weight.", "The d shell of Y is wide enough to take in part of the neighbours' states, so its weight in the filled states and at the Fermi level can be too high.", "These states are calculated without spin–orbit coupling, which would split Pt 5d."], "values": {"filled_shells": {"Y 4d": {"electrons_per_atom": 1.9, "centre_eV": -2.87, "lower_mark_eV": -6.1, "upper_mark_eV": -0.3}, "Pt 5d": {"electrons_per_atom": 9.0, "centre_eV": -3.95, "lower_mark_eV": -5.4, "upper_mark_eV": -2.3}, "Ga 4s": {"electrons_per_atom": 1.1, "centre_eV": -7.38, "lower_mark_eV": -9.9, "upper_mark_eV": -1.9}, "Ga 4p": {"electrons_per_atom": 2.3, "centre_eV": -4.09, "lower_mark_eV": -7.6, "upper_mark_eV": -0.6}, "Al 3p": {"electrons_per_atom": 2.1, "centre_eV": -4.19, "lower_mark_eV": -8.6, "upper_mark_eV": -0.6}}, "states_at_the_fermi_level_per_eV_per_atom": 0.51, "mean_states_per_eV_per_atom_in_ranges_from_the_fermi_level": {"−1.5 to 0 eV": 0.44, "−0.3 to 0 eV": 0.48, "0 to 0.3 eV": 0.55, "0 to 1.5 eV": 0.46}, "shares_at_the_fermi_level_percent": {"Y 4d": 27, "Pt 5d": 22, "Ga 4p": 18, "Al 3p": 16, "Ga 4s": 2, "the rest": 16}, "states_at_the_fermi_level_per_eV_per_atom_of_its_element": {"Y 4d": 0.68, "Pt 5d": 0.28, "Ga 4s": 0.062, "Ga 4p": 0.45, "Al 3p": 0.4}}, "structure": {"cell": {"a": 4.002, "c": 11.549}, "sites": [["Y", "2a", 0, 0, 0], ["Pt", "4e", 0, 0, 0.3837], ["Ga", "2c", 0, 0.5, 0.25], ["Al", "2d", 0, 0.5, 0.75]], "relaxed_in": "r²SCAN", "starting_structure": "a calculated one from the Alexandria database"}, "ground_state": {"method": "r²SCAN", "program": "our DFT code", "energy_above_hull_meV_per_atom": 60, "magnetic_order": "none"}, "notes_on_the_results": {"notes": ["Within 1.5 eV of the Fermi level the density of states, per eV and atom and averaged over about 0.1 eV, is highest (0.56) at +0.50 eV. It stays above half of that from −2.18 to +1.38 eV, which reaches beyond those 1.5 eV. Within 1.5 eV of the Fermi level it is lowest (0.24) at the upper end of that range."]}, "run_times": {"this_property": ["Our DFT code, r²SCAN single point with density of states (5 atoms, 9×9×9 k-mesh, 17×17×17 k-mesh for the density of states): 53 s on 4 vCPUs (AMD EPYC)."]}}